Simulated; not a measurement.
{"formula": "SrMnHfN3", "space_group": "P2_1/m", "property": "dielectric response", "method": {"name": "r²SCAN+U (U = 1.7 eV on Mn) finite displacements for the vibrations and the Born charges, by forces and Berry phases, and HSE06 perturbation theory for the electronic permittivity, at 0 K, in its magnetic order", "program": "dft", "known_error": "In our tests of this method on magnetic insulators in which HSE06 gave a value, most of them with a U, the electronic permittivity was typically 5% from the measured one (12 crystals, whose mean errors reached 10%), and the static one typically 7% (15, many measured at room temperature, whose mean errors reached 21%)."}, "notes": ["Perturbation theory here doesn't take r²SCAN with spin, so the electronic permittivity is HSE06's, on the same structure.", "The indices and the reflectance, at normal incidence, hold well below the gap and above the vibrations, and the polarisability is by Clausius and Mossotti's relation. A single permittivity is a mean over directions, and the single index and the reflectance follow from the mean electronic permittivity. The principal indices are listed lowest first, and the birefringence is their spread.", "Tensors have x along a and y in the plane of a and b, and a Born tensor is that of the atom at its site's listed position, with a row for each direction of the field. An element's sites are numbered in the structure's order.", "The listed frequencies are harmonic, at Γ and transverse, with each degenerate set given once. Stability away from Γ wasn't calculated.", "The values leave out spin–orbit coupling.", "The remaining notes are on the crystal's structure and ground state.", "r²SCAN can choose the wrong magnetic order, or give one to a crystal that really has none."], "caution": "Some of these results are doubtful; see the notes after them.", "structure": {"cell": {"a": 7.016, "b": 3.436, "c": 7.839, "beta": 104.54}, "sites": [["Sr", "2e", 0.1871, 0.25, 0.1952], ["Mn", "2e", 0.0852, 0.25, 0.6059], ["Hf", "2e", 0.6551, 0.25, 0.1387], ["N", "2e", 0.1303, 0.25, 0.8553], ["N", "2e", 0.5534, 0.25, 0.8633], ["N", "2e", 0.8314, 0.25, 0.435]], "relaxed_in": "r²SCAN", "starting_structure": "a calculated one from the Alexandria database"}, "values": {"static_permittivity": 31.7, "electronic_permittivity": 6.29, "ionic_permittivity": 25.4, "refractive_index": 2.51, "principal_refractive_indices": [2.14, 2.61, 2.735], "birefringence": 0.595, "reflectance_below_the_gap": 0.185, "electronic_polarisability_Å3_per_formula_unit": 15.0, "static_permittivity_tensor": [[22.8, 0, 5.5], [0, 56.6, 0], [5.5, 0, 15.7]], "electronic_permittivity_tensor": [[4.87, 0, 0.75], [0, 7.48, 0], [0.75, 0, 6.52]], "born_charges_e": [{"site": "Sr", "mean": 2.61, "tensor": [[3.29, 0, -0.6], [0, 2.26, 0], [-0.87, 0, 2.28]]}, {"site": "Mn", "mean": 1.94, "tensor": [[0.4, 0, 0.35], [0, 2.73, 0], [0.27, 0, 2.68]]}, {"site": "Hf", "mean": 4.96, "tensor": [[4.03, 0, 1.83], [0, 6.03, 0], [2.5, 0, 4.84]]}, {"site": "N1", "mean": -3.26, "tensor": [[-3.07, 0, -0.24], [0, -3.2, 0], [0.08, 0, -3.53]]}, {"site": "N2", "mean": -3.6, "tensor": [[-3.51, 0, -0.57], [0, -4.14, 0], [-1.0, 0, -3.16]]}, {"site": "N3", "mean": -2.64, "tensor": [[-1.13, 0, -0.78], [0, -3.69, 0], [-0.97, 0, -3.11]]}], "infrared_active_frequencies_cm-1": [71, 87, 112, 135, 193, 216, 266, 267, 403, 426, 491, 508, 573, 663, 704], "permittivity_that_each_adds": [9.19, 0.27, 0.87, 3.06, 1.73, 0.97, 3.72, 3.46, 0.02, 0.12, 0.91, 0.61, 0.06, 0.01, 0.37], "other_optical_frequencies_cm-1": [60, 88, 113, 113, 152, 168, 224, 242, 290, 315, 333, 384, 420, 488, 550, 609, 622, 691], "highest_polar_longitudinal_frequency_cm-1": 773}, "ground_state": {"method": "r²SCAN", "program": "dft", "energy_above_hull_meV_per_atom": 100, "magnetic_order": "antiferromagnetic"}, "notes_on_the_results": {"notes": ["In r²SCAN the gap is under 0.3 eV, so the crystal was relaxed again in r²SCAN+U, with a U of 1.7 eV on Mn. These results are for that crystal, and the structure that is given is the one from which it began. The new cell is 7.4% larger, and its gap on the k-mesh is 0.65 eV.", "Of the 25.4 that the ions add to the mean permittivity, 9.19 comes from the vibration at 71 cm⁻¹ (kinetic energy 48% Hf and 40% Sr), 3.72 from that at 266 cm⁻¹ (85% N and 11% Mn) and 3.46 from that at 267 cm⁻¹ (83% N and 11% Hf). The polar vibrations' mean frequency, weighted by what each adds and taken over inverse squares, is 105 cm⁻¹.", "The lowest optical vibration's kinetic energy is 82% Hf and 15% Sr, and the highest one's 80% N and 20% Mn.", "In r²SCAN+U the crystal relaxed again to a c axis 10% longer than the given structure's. So the given structure's own values may differ.", "Where the gap without exact exchange is narrow or closed, as it is here, HSE06's electronic permittivity can be far off.", "The structure's symmetry forbids piezoelectricity.", "For comparison, the crystal was relaxed again and calculated wholly in PBEsol, with a U of 3.9 eV on Mn. Against the new cell's, its volume there is the same. Its gap on the k-mesh is then 0.39 eV. That gives a mean electronic permittivity of 8.32 and a static one of 35.8, with the lowest vibration at 64 cm⁻¹. That relaxation, and any run in PBEsol with phonons or Berry phases, count in this record's times, but not in its values.", "The remaining notes are on the crystal's structure and ground state.", "Calculated moments can open a gap as narrow as this crystal's in one that is really a metal, as r²SCAN's do in TaSe₂, though a real gap may also be wider."]}, "run_times": {"this_property": ["r²SCAN+U single point, 4 runs (12 atoms, spin-polarised): from 14 s (30 k-points, light settings) to 33 s (48 k-points) on 4 vCPUs (Intel Xeon), summing to 98 s.", "r²SCAN+U single point, 2 runs (12 atoms, spin-polarised): 19 s (192 k-points) and 30 s (240 k-points) on 16 vCPUs.", "r²SCAN+U search for the lowest filling of the orbitals, 2 runs (12 atoms, 18 k-points, spin-polarised, light settings): 21 to 25 s each on 4 vCPUs (Intel Xeon).", "r²SCAN+U relaxation, 2 runs (12 atoms, 100 k-points, spin-polarised): 26 s (2 steps) and 66 s (10 steps) on 16 vCPUs (Intel Xeon).", "r²SCAN+U single point with band energies, 3 runs (12 atoms, 192 k-points, spin-polarised): from 21 s (bands at 20 k-points) to 49 s (bands at 196 k-points) on 16 vCPUs (Intel Xeon), summing to 2.0 min.", "r²SCAN+U finite-difference Γ-point phonons with their ground state (12 atoms, 192 k-points, spin-polarised): 6.1 min on 16 vCPUs (AMD EPYC).", "r²SCAN+U single point with Berry-phase polarisation, 25 runs (12 atoms, 330 k-points, spin-polarised): 16 s to 1.8 min each on 16 vCPUs, summing to 22 min.", "HSE06 single point (12 atoms, 48 k-points, spin-polarised): 5.5 min on 16 vCPUs (Intel Xeon).", "HSE06 DFPT permittivity and Born charges with their ground state (12 atoms, 48 k-points, spin-polarised): 33 min on 32 vCPUs (Intel Xeon).", "PBEsol+U single point, 5 runs (12 atoms, spin-polarised): from 13 s (30 k-points, light settings) to 69 s (192 k-points) on 4 vCPUs (Intel Xeon), summing to 2.3 min.", "PBEsol+U single point (12 atoms, 240 k-points, spin-polarised): 26 s on 16 vCPUs (Intel Xeon).", "PBEsol+U search for the lowest filling of the orbitals, 2 runs (12 atoms, 18 k-points, spin-polarised, light settings): 12 to 14 s each on 4 vCPUs (Intel Xeon).", "PBEsol+U relaxation (12 atoms, 100 k-points, spin-polarised, 8 steps): 43 s on 16 vCPUs (Intel Xeon).", "PBEsol+U single point with band energies, 2 runs (12 atoms, 192 k-points, spin-polarised): 19 s (bands at 21 k-points) and 46 s (bands at 198 k-points) on 16 vCPUs (Intel Xeon).", "PBEsol+U DFPT Γ-point phonons, permittivity and Born charges with their ground state (12 atoms, 192 k-points, further k-points of its own for the field's response, spin-polarised): 4.8 min on 16 vCPUs (AMD EPYC).", "Together these used 30 vCPU-hours."]}}